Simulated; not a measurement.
{"series": "Capture at the (0/-1) level of defects on a site of Ti in anatase TiO₂", "what_changes": "the atom that is put in", "about": "These values are gathered from the members' own records, and the series may have further members that aren't given here. A pair of members is compared in the methods that have both. The methods disagree on it if two put it in opposite orders, each by more than any stated margin, and it's otherwise too close to tell if one is within that margin. Signs are counted likewise. A percentage is null where the mean size is within the margin. Agreement between methods doesn't show that they're right.", "quantities": [{"quantity": "the level above the valence band, in eV", "methods_and_checks": ["DFT, in supercells of 120 to 224 sites, with the screened hybrid HSE06, r²SCAN with 1/ε∞ of exact exchange (DD-r²SCAN), the middle-range hybrid HISS and plain r²SCAN. Each has its own band edges and its own curves, along the line between the two charges' minima. A small v is a vacancy. HSE06's levels passed their lab check, missing 55 measured ones, mostly in Si, Ge and GaN, by 0.13 eV on average (10% of the gap), while HISS's and r²SCAN's failed it. HSE06's differences within a host missed by 0.14 eV, nearly their own mean size, its only three in oxides were about 0.4 eV too shallow, and no gate oxide or silicon nitride was checked."], "members": [{"member": "Al_Ti", "note": "Its own record has further notes. The search for starts, in HSE06 or r²SCAN, met a state well under its own lowest Al_Ti(0), at this charge or another, in which the host had rearranged further or another defect had formed. That state wasn't taken as a start.", "DD-r²SCAN": 0.98, "HISS": 1.35}, {"member": "Sc_Ti", "note": "Its own record has further notes. The search for starts, in HSE06 or r²SCAN, met a state well under its own lowest Sc_Ti(0), at this charge or another, in which the host had rearranged further or another defect had formed. That state wasn't taken as a start.", "HSE06": 0.79, "DD-r²SCAN": 0.99, "HISS": 1.37, "r²SCAN": 0.09}, {"member": "V_Ti", "HSE06": 2.95, "DD-r²SCAN": 3.02, "HISS": 3.15, "r²SCAN": 2.43}, {"member": "Cr_Ti", "note": "Its own record has further notes.", "HSE06": 1.81, "DD-r²SCAN": 1.85, "HISS": 1.98, "r²SCAN": 1.45}, {"member": "Mn_Ti", "HSE06": 2.29, "DD-r²SCAN": 2.48, "HISS": 2.48, "r²SCAN": 2.13}, {"member": "Fe_Ti", "HSE06": 1.11, "DD-r²SCAN": 1.22, "HISS": 1.25, "r²SCAN": 1.02}, {"member": "Ni_Ti", "note": "Its own record has further notes. The search for starts, in HSE06 or r²SCAN, met a state well under its own lowest Ni_Ti(0), at this charge or another, in which the host had rearranged further or another defect had formed. That state wasn't taken as a start.", "DD-r²SCAN": 1.24, "HISS": 1.29, "r²SCAN": 0.98}, {"member": "Cu_Ti", "note": "Its own record has further notes. The search for starts, in HSE06 or r²SCAN, met a state well under its own lowest Cu_Ti(0), at this charge or another, in which the host had rearranged further or another defect had formed. That state wasn't taken as a start.", "HSE06": 0.83, "DD-r²SCAN": 1.02, "HISS": 1.38, "r²SCAN": 0.17}, {"member": "Y_Ti", "note": "Its own record has further notes. The search for starts, in HSE06 or r²SCAN, met a state well under its own lowest Y_Ti(0), at this charge or another, in which the host had rearranged further or another defect had formed. That state wasn't taken as a start.", "HSE06": 0.98, "DD-r²SCAN": 1.19, "HISS": 1.59}, {"member": "Bi_Ti", "note": "0 is never the stable charge.", "HSE06": 2.34, "DD-r²SCAN": 2.53, "HISS": 2.91, "r²SCAN": 1.69}]}, {"quantity": "the mean of the two charges' relaxation energies, in eV", "methods_and_checks": ["DFT, in supercells of 120 to 224 sites, with the screened hybrid HSE06, r²SCAN with 1/ε∞ of exact exchange (DD-r²SCAN), the middle-range hybrid HISS and plain r²SCAN. Each has its own band edges and its own curves, along the line between the two charges' minima. A small v is a vacancy. These missed their lab check: 20 in HSE06, mostly in GaN, were too large by 0.17 eV on average (53% of their mean), as an offset and not a factor, though changes within a host were good to 28%."], "members": [{"member": "Al_Ti", "note": "Its own record has further notes. HSE06's, DD-r²SCAN's and r²SCAN's rest on an extended curve.", "DD-r²SCAN": 1.39, "r²SCAN": 0.93}, {"member": "Sc_Ti", "note": "Its own record has further notes. HSE06's, DD-r²SCAN's and r²SCAN's rest on an extended curve.", "HSE06": 1.33, "DD-r²SCAN": 1.37, "HISS": 1.61}, {"member": "V_Ti", "note": "r²SCAN's rests on an extended curve.", "HSE06": 0.98, "DD-r²SCAN": 0.97, "HISS": 1.14, "r²SCAN": 0.6}, {"member": "Cr_Ti", "note": "Its own record has further notes.", "HISS": 1.21, "r²SCAN": 0.91}, {"member": "Mn_Ti", "note": "r²SCAN's rests on an extended curve.", "HSE06": 1.12, "HISS": 1.26, "r²SCAN": 0.85}, {"member": "Fe_Ti", "HSE06": 1.16, "DD-r²SCAN": 1.12, "HISS": 1.24, "r²SCAN": 1.02}, {"member": "Ni_Ti", "note": "Its own record has further notes.", "HSE06": 0.95, "DD-r²SCAN": 0.95}, {"member": "Cu_Ti", "note": "Its own record has further notes. HSE06's, DD-r²SCAN's and r²SCAN's rest on an extended curve.", "HSE06": 1.08, "DD-r²SCAN": 1.12, "HISS": 1.24, "r²SCAN": 0.8}, {"member": "Y_Ti", "note": "Its own record has further notes. HSE06's, DD-r²SCAN's and r²SCAN's rest on an extended curve.", "HSE06": 1.44, "DD-r²SCAN": 1.47, "HISS": 1.69, "r²SCAN": 1.12}, {"member": "Bi_Ti", "note": "0 is never the stable charge.", "HSE06": 0.91, "DD-r²SCAN": 0.91, "HISS": 1.04, "r²SCAN": 0.78}]}, {"quantity": "the classical barrier to capturing an electron, in eV, where the level is in the gap and the curves give one under 2.5", "methods_and_checks": ["DFT, in supercells of 120 to 224 sites, with the screened hybrid HSE06, r²SCAN with 1/ε∞ of exact exchange (DD-r²SCAN), the middle-range hybrid HISS and plain r²SCAN. Each has its own band edges and its own curves, along the line between the two charges' minima. A small v is a vacancy. These missed their lab check: half of 16 in HSE06 were 0.12 to 2.3 eV where the measured activation energy is under 0.09, so a high one doesn't show that the real capture is slow."], "members": [{"member": "Al_Ti", "note": "Its own record has further notes."}, {"member": "Sc_Ti", "note": "Its own record has further notes."}, {"member": "V_Ti", "note": "HISS's and r²SCAN's rest on an extended curve.", "HSE06": 0.02, "DD-r²SCAN": 0.0, "HISS": 0.0}, {"member": "Cr_Ti", "note": "Its own record has further notes. r²SCAN's rests on an extended curve.", "r²SCAN": 0.0}, {"member": "Mn_Ti", "HSE06": 0.02, "DD-r²SCAN": 0.03, "r²SCAN": 0.06}, {"member": "Fe_Ti", "r²SCAN": 0.05}, {"member": "Ni_Ti", "note": "Its own record has further notes. HSE06's, DD-r²SCAN's and HISS's rest on an extended curve."}, {"member": "Cu_Ti", "note": "Its own record has further notes. HSE06's, DD-r²SCAN's, HISS's and r²SCAN's rest on an extended curve."}, {"member": "Y_Ti", "note": "Its own record has further notes."}, {"member": "Bi_Ti", "note": "0 is never the stable charge. r²SCAN's rests on an extended curve.", "HSE06": 0.05, "DD-r²SCAN": 0.08, "HISS": 0.06, "r²SCAN": 0.0}]}, {"quantity": "the classical barrier to capturing a hole, in eV, where the level is in the gap and the curves give one under 2.5", "methods_and_checks": ["DFT, in supercells of 120 to 224 sites, with the screened hybrid HSE06, r²SCAN with 1/ε∞ of exact exchange (DD-r²SCAN), the middle-range hybrid HISS and plain r²SCAN. Each has its own band edges and its own curves, along the line between the two charges' minima. A small v is a vacancy. These missed their lab check: half of 16 in HSE06 were 0.12 to 2.3 eV where the measured activation energy is under 0.09, so a high one doesn't show that the real capture is slow."], "members": [{"member": "Al_Ti", "note": "Its own record has further notes. HSE06's, DD-r²SCAN's, HISS's and r²SCAN's rest on an extended curve.", "HSE06": 0.04, "DD-r²SCAN": 0.01, "HISS": 0.01}, {"member": "Sc_Ti", "note": "Its own record has further notes. HSE06's, DD-r²SCAN's, HISS's and r²SCAN's rest on an extended curve.", "HSE06": 0.04, "DD-r²SCAN": 0.02, "HISS": 0.01}, {"member": "V_Ti", "note": "HSE06's, DD-r²SCAN's, HISS's and r²SCAN's rest on an extended curve."}, {"member": "Cr_Ti", "note": "Its own record has further notes. HSE06's, DD-r²SCAN's, HISS's and r²SCAN's rest on an extended curve.", "r²SCAN": 0.09}, {"member": "Mn_Ti"}, {"member": "Fe_Ti", "note": "DD-r²SCAN's, HISS's and r²SCAN's rest on an extended curve.", "HSE06": 0.0, "DD-r²SCAN": 0.01, "HISS": 0.0, "r²SCAN": 0.0}, {"member": "Ni_Ti", "note": "Its own record has further notes.", "HSE06": 0.01, "DD-r²SCAN": 0.03, "HISS": 0.02, "r²SCAN": 0.02}, {"member": "Cu_Ti", "note": "Its own record has further notes. HSE06's, DD-r²SCAN's and r²SCAN's rest on an extended curve.", "HSE06": 0.02, "DD-r²SCAN": 0.0, "HISS": 0.0}, {"member": "Y_Ti", "note": "Its own record has further notes. HSE06's, DD-r²SCAN's and r²SCAN's rest on an extended curve.", "HSE06": 0.03, "DD-r²SCAN": 0.01, "HISS": 0.0}, {"member": "Bi_Ti", "note": "0 is never the stable charge. r²SCAN's rests on an extended curve."}]}]}